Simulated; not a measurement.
{"series": "Responses to fields and strains: HfO2 with 2 Ce on cation sites, in a cell of 32 formula units, stress-free", "what_changes": "the dopants' arrangement", "about": "These values are gathered from the members' own records, and the series may have further members that aren't given here. A pair of members is compared in the methods that have both. The methods disagree on it if two put it in opposite orders, each by more than any stated margin, and it's otherwise too close to tell if one is within that margin. Signs are counted likewise. A percentage is null where the mean size is within the margin. Agreement between methods doesn't show that they're right.", "quantities": [{"quantity": "the polar phase's mean static permittivity", "methods_and_checks": ["DFT, for one domain at 0 K, from structures that the learned potential PET-MAD proposed. Each functional has its own relaxations. Against measurements, the static permittivity of stress-free cells in r²SCAN+rVV10 had errors of −31 to +145% (8 values) in HfO2 and its alloys and −11 to +27% (6 values) in ZrO2 and its alloys."], "members": [{"member": "in quasi-random arrangement 1", "r²SCAN+rVV10": 22.1, "r²SCAN": 22.9, "PBEsol": 23.6, "LDA": 22.4, "HSE06": 22.0}, {"member": "in quasi-random arrangement 2", "r²SCAN+rVV10": 22.1, "r²SCAN": 22.8, "PBEsol": 23.5, "LDA": 22.3, "HSE06": 21.9}, {"member": "in quasi-random arrangement 3", "r²SCAN+rVV10": 22.1, "r²SCAN": 22.9, "PBEsol": 23.6, "LDA": 22.4, "HSE06": 22.0}, {"member": "filling adjacent cation planes in turn, normal to the polar phase's b axis", "r²SCAN+rVV10": 22.2, "r²SCAN": 22.9, "PBEsol": 23.6, "LDA": 22.4, "HSE06": 22.0}, {"member": "filling adjacent cation planes in turn, normal to the polar phase's c axis", "r²SCAN+rVV10": 22.2, "r²SCAN": 23.0, "PBEsol": 23.7, "LDA": 22.5, "HSE06": 22.0}], "agreement": {"margin": 0.2, "all methods": {"on_each_member's_sign": {"agree": 5, "disagree": 0}, "on_each_pair's_order": {"agree": 0, "disagree": 0, "too_close_to_tell": 10}}, "r²SCAN against r²SCAN+rVV10": {"on_each_member's_sign": {"agree": 5, "disagree": 0}, "on_each_pair's_order": {"agree": 0, "disagree": 0, "too_close_to_tell": 10}, "mean_difference": 0.76, "mean_absolute_difference_as_percent_of_the_mean_size": 3.4, "mean_absolute_difference_in_changes_between_members_as_percent_of_their_mean_size": null}, "PBEsol against r²SCAN+rVV10": {"on_each_member's_sign": {"agree": 5, "disagree": 0}, "on_each_pair's_order": {"agree": 0, "disagree": 0, "too_close_to_tell": 10}, "mean_difference": 1.46, "mean_absolute_difference_as_percent_of_the_mean_size": 6.6, "mean_absolute_difference_in_changes_between_members_as_percent_of_their_mean_size": null}, "LDA against r²SCAN+rVV10": {"on_each_member's_sign": {"agree": 5, "disagree": 0}, "on_each_pair's_order": {"agree": 0, "disagree": 0, "too_close_to_tell": 10}, "mean_difference": 0.26, "mean_absolute_difference_as_percent_of_the_mean_size": 1.2, "mean_absolute_difference_in_changes_between_members_as_percent_of_their_mean_size": null}, "HSE06 against r²SCAN+rVV10": {"on_each_member's_sign": {"agree": 5, "disagree": 0}, "on_each_pair's_order": {"agree": 0, "disagree": 0, "too_close_to_tell": 10}, "mean_difference": -0.16, "mean_absolute_difference_as_percent_of_the_mean_size": 0.7, "mean_absolute_difference_in_changes_between_members_as_percent_of_their_mean_size": null}}}, {"quantity": "the polar phase's e33, in C/m²", "methods_and_checks": ["DFT, for one domain at 0 K, from structures that the learned potential PET-MAD proposed. Each functional has its own relaxations. Signs are for an axis along the polarisation, as counted from the fluorite structure. This quantity wasn't checked against measurements in HfO2 or ZrO2."], "members": [{"member": "in quasi-random arrangement 1", "r²SCAN+rVV10": -1.49, "r²SCAN": -1.35, "PBEsol": -1.42, "LDA": -1.56, "HSE06": -1.36}, {"member": "in quasi-random arrangement 2", "r²SCAN+rVV10": -1.49, "r²SCAN": -1.35, "PBEsol": -1.41, "LDA": -1.56, "HSE06": -1.36}, {"member": "in quasi-random arrangement 3", "r²SCAN+rVV10": -1.5, "r²SCAN": -1.35, "PBEsol": -1.42, "LDA": -1.58, "HSE06": -1.36}, {"member": "filling adjacent cation planes in turn, normal to the polar phase's b axis", "r²SCAN+rVV10": -1.57, "r²SCAN": -1.42, "PBEsol": -1.5, "LDA": -1.66, "HSE06": -1.43}, {"member": "filling adjacent cation planes in turn, normal to the polar phase's c axis", "r²SCAN+rVV10": -1.54, "r²SCAN": -1.38, "PBEsol": -1.45, "LDA": -1.62, "HSE06": -1.38}], "agreement": {"margin": 0.015, "all methods": {"on_each_member's_sign": {"agree": 5, "disagree": 0}, "on_each_pair's_order": {"agree": 7, "disagree": 0, "too_close_to_tell": 3}}, "r²SCAN against r²SCAN+rVV10": {"on_each_member's_sign": {"agree": 5, "disagree": 0}, "on_each_pair's_order": {"agree": 7, "disagree": 0, "too_close_to_tell": 3}, "mean_difference": 0.148, "mean_absolute_difference_as_percent_of_the_mean_size": 9.7, "mean_absolute_difference_in_changes_between_members_as_percent_of_their_mean_size": 23.8}, "PBEsol against r²SCAN+rVV10": {"on_each_member's_sign": {"agree": 5, "disagree": 0}, "on_each_pair's_order": {"agree": 7, "disagree": 0, "too_close_to_tell": 3}, "mean_difference": 0.078, "mean_absolute_difference_as_percent_of_the_mean_size": 5.1, "mean_absolute_difference_in_changes_between_members_as_percent_of_their_mean_size": 23.8}, "LDA against r²SCAN+rVV10": {"on_each_member's_sign": {"agree": 5, "disagree": 0}, "on_each_pair's_order": {"agree": 7, "disagree": 0, "too_close_to_tell": 3}, "mean_difference": -0.078, "mean_absolute_difference_as_percent_of_the_mean_size": 5.1, "mean_absolute_difference_in_changes_between_members_as_percent_of_their_mean_size": 23.8}, "HSE06 against r²SCAN+rVV10": {"on_each_member's_sign": {"agree": 5, "disagree": 0}, "on_each_pair's_order": {"agree": 7, "disagree": 0, "too_close_to_tell": 3}, "mean_difference": 0.14, "mean_absolute_difference_as_percent_of_the_mean_size": 9.2, "mean_absolute_difference_in_changes_between_members_as_percent_of_their_mean_size": 33.3}}}, {"quantity": "the polar phase's d33 with its plane clamped, in pm/V", "methods_and_checks": ["DFT, for one domain at 0 K, from structures that the learned potential PET-MAD proposed. Each functional has its own relaxations. Signs are for an axis along the polarisation, as counted from the fluorite structure. This quantity wasn't checked against measurements in HfO2 or ZrO2."], "members": [{"member": "in quasi-random arrangement 1", "r²SCAN+rVV10": -3.79, "r²SCAN": -3.41, "PBEsol": -3.74, "LDA": -4.0, "HSE06": -3.36}, {"member": "in quasi-random arrangement 2", "r²SCAN+rVV10": -3.77, "r²SCAN": -3.38, "PBEsol": -3.71, "LDA": -3.97, "HSE06": -3.34}, {"member": "in quasi-random arrangement 3", "r²SCAN+rVV10": -3.79, "r²SCAN": -3.39, "PBEsol": -3.74, "LDA": -4.01, "HSE06": -3.34}, {"member": "filling adjacent cation planes in turn, normal to the polar phase's b axis", "r²SCAN+rVV10": -4.05, "r²SCAN": -3.62, "PBEsol": -4.0, "LDA": -4.33, "HSE06": -3.56}, {"member": "filling adjacent cation planes in turn, normal to the polar phase's c axis", "r²SCAN+rVV10": -3.92, "r²SCAN": -3.49, "PBEsol": -3.84, "LDA": -4.14, "HSE06": -3.4}], "agreement": {"margin": 0.05, "all methods": {"on_each_member's_sign": {"agree": 5, "disagree": 0}, "on_each_pair's_order": {"agree": 6, "disagree": 0, "too_close_to_tell": 4}}, "r²SCAN against r²SCAN+rVV10": {"on_each_member's_sign": {"agree": 5, "disagree": 0}, "on_each_pair's_order": {"agree": 7, "disagree": 0, "too_close_to_tell": 3}, "mean_difference": 0.406, "mean_absolute_difference_as_percent_of_the_mean_size": 10.5, "mean_absolute_difference_in_changes_between_members_as_percent_of_their_mean_size": 20.3}, "PBEsol against r²SCAN+rVV10": {"on_each_member's_sign": {"agree": 5, "disagree": 0}, "on_each_pair's_order": {"agree": 7, "disagree": 0, "too_close_to_tell": 3}, "mean_difference": 0.058, "mean_absolute_difference_as_percent_of_the_mean_size": 1.5, "mean_absolute_difference_in_changes_between_members_as_percent_of_their_mean_size": 10.1}, "LDA against r²SCAN+rVV10": {"on_each_member's_sign": {"agree": 5, "disagree": 0}, "on_each_pair's_order": {"agree": 7, "disagree": 0, "too_close_to_tell": 3}, "mean_difference": -0.226, "mean_absolute_difference_as_percent_of_the_mean_size": 5.8, "mean_absolute_difference_in_changes_between_members_as_percent_of_their_mean_size": 24.6}, "HSE06 against r²SCAN+rVV10": {"on_each_member's_sign": {"agree": 5, "disagree": 0}, "on_each_pair's_order": {"agree": 6, "disagree": 0, "too_close_to_tell": 4}, "mean_difference": 0.464, "mean_absolute_difference_as_percent_of_the_mean_size": 12.0, "mean_absolute_difference_in_changes_between_members_as_percent_of_their_mean_size": 34.8}}}, {"quantity": "the tetragonal phase's mean static permittivity", "methods_and_checks": ["DFT, for one domain at 0 K, from structures that the learned potential PET-MAD proposed. Each functional has its own relaxations. Against measurements, the static permittivity of stress-free cells in r²SCAN+rVV10 had errors of −31 to +145% (8 values) in HfO2 and its alloys and −11 to +27% (6 values) in ZrO2 and its alloys."], "members": [{"member": "in quasi-random arrangement 1", "r²SCAN+rVV10": 73.6, "r²SCAN": 118.7, "PBEsol": 76.2, "LDA": 50.7, "HSE06": 79.0}, {"member": "in quasi-random arrangement 2", "r²SCAN+rVV10": 82.6, "r²SCAN": 140.0, "PBEsol": 85.2, "LDA": 54.7, "HSE06": 86.7}, {"member": "in quasi-random arrangement 3", "r²SCAN+rVV10": 73.6, "r²SCAN": 118.7, "PBEsol": 76.0, "LDA": 50.8, "HSE06": 79.0}, {"member": "filling adjacent cation planes in turn, normal to the polar phase's b axis", "r²SCAN+rVV10": 77.2, "r²SCAN": 130.3, "PBEsol": 79.0, "LDA": 51.9, "HSE06": 82.6}, {"member": "filling adjacent cation planes in turn, normal to the polar phase's c axis", "r²SCAN+rVV10": 76.2, "r²SCAN": 123.9, "PBEsol": 79.0, "LDA": 52.5, "HSE06": 81.2}], "agreement": {"margin": 0.5, "all methods": {"on_each_member's_sign": {"agree": 5, "disagree": 0}, "on_each_pair's_order": {"agree": 8, "disagree": 1, "too_close_to_tell": 1}}, "r²SCAN against r²SCAN+rVV10": {"on_each_member's_sign": {"agree": 5, "disagree": 0}, "on_each_pair's_order": {"agree": 9, "disagree": 0, "too_close_to_tell": 1}, "mean_difference": 49.7, "mean_absolute_difference_as_percent_of_the_mean_size": 64.8, "mean_absolute_difference_in_changes_between_members_as_percent_of_their_mean_size": 150.9}, "PBEsol against r²SCAN+rVV10": {"on_each_member's_sign": {"agree": 5, "disagree": 0}, "on_each_pair's_order": {"agree": 8, "disagree": 0, "too_close_to_tell": 2}, "mean_difference": 2.44, "mean_absolute_difference_as_percent_of_the_mean_size": 3.2, "mean_absolute_difference_in_changes_between_members_as_percent_of_their_mean_size": 10.2}, "LDA against r²SCAN+rVV10": {"on_each_member's_sign": {"agree": 5, "disagree": 0}, "on_each_pair's_order": {"agree": 8, "disagree": 1, "too_close_to_tell": 1}, "mean_difference": -24.5, "mean_absolute_difference_as_percent_of_the_mean_size": 32.0, "mean_absolute_difference_in_changes_between_members_as_percent_of_their_mean_size": 58.3}, "HSE06 against r²SCAN+rVV10": {"on_each_member's_sign": {"agree": 5, "disagree": 0}, "on_each_pair's_order": {"agree": 9, "disagree": 0, "too_close_to_tell": 1}, "mean_difference": 5.06, "mean_absolute_difference_as_percent_of_the_mean_size": 6.6, "mean_absolute_difference_in_changes_between_members_as_percent_of_their_mean_size": 13.9}}}, {"quantity": "the monoclinic phase's mean static permittivity", "methods_and_checks": ["DFT, for one domain at 0 K, from structures that the learned potential PET-MAD proposed. Each functional has its own relaxations. Against measurements, the static permittivity of stress-free cells in r²SCAN+rVV10 had errors of −31 to +145% (8 values) in HfO2 and its alloys and −11 to +27% (6 values) in ZrO2 and its alloys."], "members": [{"member": "in quasi-random arrangement 1", "r²SCAN+rVV10": 18.2, "r²SCAN": 18.6, "PBEsol": 19.2, "LDA": 18.3, "HSE06": 17.8}, {"member": "in quasi-random arrangement 2", "r²SCAN+rVV10": 18.2, "r²SCAN": 18.6, "PBEsol": 19.2, "LDA": 18.3, "HSE06": 17.8}, {"member": "in quasi-random arrangement 3", "r²SCAN+rVV10": 18.2, "r²SCAN": 18.6, "PBEsol": 19.1, "LDA": 18.3, "HSE06": 17.8}, {"member": "filling adjacent cation planes in turn, normal to the polar phase's b axis", "r²SCAN+rVV10": 18.2, "r²SCAN": 18.6, "PBEsol": 19.2, "LDA": 18.4, "HSE06": 17.8}, {"member": "filling adjacent cation planes in turn, normal to the polar phase's c axis", "r²SCAN+rVV10": 18.2, "r²SCAN": 18.6, "PBEsol": 19.1, "LDA": 18.3, "HSE06": 17.8}], "agreement": {"margin": 0.2, "all methods": {"on_each_member's_sign": {"agree": 5, "disagree": 0}, "on_each_pair's_order": {"agree": 0, "disagree": 0, "too_close_to_tell": 10}}, "r²SCAN against r²SCAN+rVV10": {"on_each_member's_sign": {"agree": 5, "disagree": 0}, "on_each_pair's_order": {"agree": 0, "disagree": 0, "too_close_to_tell": 10}, "mean_difference": 0.4, "mean_absolute_difference_as_percent_of_the_mean_size": 2.2, "mean_absolute_difference_in_changes_between_members_as_percent_of_their_mean_size": null}, "PBEsol against r²SCAN+rVV10": {"on_each_member's_sign": {"agree": 5, "disagree": 0}, "on_each_pair's_order": {"agree": 0, "disagree": 0, "too_close_to_tell": 10}, "mean_difference": 0.96, "mean_absolute_difference_as_percent_of_the_mean_size": 5.3, "mean_absolute_difference_in_changes_between_members_as_percent_of_their_mean_size": null}, "LDA against r²SCAN+rVV10": {"on_each_member's_sign": {"agree": 5, "disagree": 0}, "on_each_pair's_order": {"agree": 0, "disagree": 0, "too_close_to_tell": 10}, "mean_difference": 0.12, "mean_absolute_difference_as_percent_of_the_mean_size": 0.7, "mean_absolute_difference_in_changes_between_members_as_percent_of_their_mean_size": null}, "HSE06 against r²SCAN+rVV10": {"on_each_member's_sign": {"agree": 5, "disagree": 0}, "on_each_pair's_order": {"agree": 0, "disagree": 0, "too_close_to_tell": 10}, "mean_difference": -0.4, "mean_absolute_difference_as_percent_of_the_mean_size": 2.2, "mean_absolute_difference_in_changes_between_members_as_percent_of_their_mean_size": null}}}]}